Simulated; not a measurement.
{"formula": "Pr2MgIrO6", "space_group": "P2_1/c", "property": "relaxed structure and formation energy", "method": {"name": "r²SCAN", "program": "our DFT code", "known_error": "On compounds of trivalent lanthanides with 4f in the core in our tests, it missed measured volumes by 1.5% and five formation enthalpies by 0.1 eV per atom on average. Its competing phases and elements may have used one too. Put on one zero, their energies agreed within 0.13 meV per atom in nine of ten, but about one magnetic run in fifty ended in another state."}, "notes": ["A learned potential took the relaxation's first steps, and DFT finished it. No distortion of lower symmetry was looked for, except any that an order of spins or orbitals brings, so the crystal may be unstable against one.", "The hull is built from a list of measured and predicted phases of these elements, in the same method. Most of those were relaxed by a learned potential and then loosely by DFT, which in a few left the potential's cell as it was.", "A label such as O1 counts that element's sites, in the structure's order.", "The formation energy is relative to double hcp Pr, hcp Mg, fcc Ir and O₂ molecules.", "Our list of phases has no other structure of this formula, so none was compared.", "Pr is calculated as trivalent, with its 4f electrons held in the core, so their moment and levels are left out. Its PAW file is pslibrary's, regenerated with an added f projector that was set by agreement with VASP.", "Holding 4f in the core leaves false steps in formation energy from one lanthanide to the next. In our tests against measurement, and relative to La₂O₃, the sesquioxides in plain r²SCAN are bound too weakly by 0.4 eV for each Pr, 0.25 for Nd and 0.1 for Sm, and too strongly by up to 0.1 for Tb to Er and 0.2 for Tm. Gd's and Lu's, with 4f in the valence, are 0.15 and 0.2 too weak on that scale. The steps are smaller in alloys. The energy above the hull mostly cancels these steps. A frozen 4f shell overstates the lanthanides' contraction. In our r²SCAN tests against measured cells, insulators' volumes were typically 2% too large with Pr or Nd and 1 to 2% too small with Dy to Tm, against 0.5% too large with Y, La or Lu. Pr's filled 4f level can really lie above the anions' bands, and narrow the gap greatly. Pr₂O₃'s measured optical gap is 3.9 eV (quoted by Boust et al., arXiv:2110.00400), while in our test HSE06 gave 5.3 with Pr's 4f shell frozen.", "The calculation leaves out spin–orbit coupling, which is strong on Ir, and can change or remove the moments, and with them the order and any gap.", "The runs with spin–orbit coupling and without it were VASP's, in r²SCAN, since our DFT code can't add it with our PAW files that hold 4f electrons in the core.", "r²SCAN can choose the wrong magnetic order, or give one to a crystal that really has none."], "caution": "Some of these results are doubtful; see the notes after them.", "structure": {"cell": {"a": 5.521, "b": 5.704, "c": 9.592, "beta": 125.47}, "sites": [["Pr", "4e", 0.2641, 0.0548, 0.7485], ["Mg", "2a", 0, 0, 0], ["Ir", "2d", 0.5, 0, 0.5], ["O", "4e", 0.1654, 0.0213, 0.2529], ["O", "4e", 0.253, 0.7084, 0.0489], ["O", "4e", 0.3468, 0.2124, 0.0459]], "relaxed_in": "r²SCAN", "before_relaxation": {"source": "a calculated one from the Materials Project", "space_group": "P2_1/c", "cell": {"a": 5.547, "b": 5.73, "c": 9.649, "beta": 125.02}, "sites": [["Pr", "4e", 0.2628, 0.055, 0.7494], ["Mg", "2a", 0, 0, 0], ["Ir", "2d", 0.5, 0, 0.5], ["O", "4e", 0.1611, 0.027, 0.2523], ["O", "4e", 0.2518, 0.7027, 0.048], ["O", "4e", 0.3503, 0.2074, 0.0485]]}}, "values": {"formation_energy_eV_per_atom": -2.707, "energy_above_hull_meV_per_atom": 0, "band_gap_eV": 0.13, "gap_is_direct": false, "least_direct_gap_eV": 0.15, "density_g_per_cm3": 8.02, "volume_Å3_per_atom": 12.3, "magnetic_order_without_4f_moments": "ferromagnetic", "kind_of_order_is_decided_in_this_method": false, "net_moment_without_4f_moments_μB_per_formula_unit": 1.0, "dimensions_of_bonding": 3, "is_polar": false, "nearest_neighbours_Å": {"Ir–O": 1.99, "Mg–O": 2.04, "Pr–O": 2.4}, "neighbours": {"Pr": "8 O at 2.40 to 2.76 Å [1 more O at 3.19 Å]", "Mg": "6 O (4 at 2.04 and 2 at 2.09 Å) [MgO₆ octahedron]", "Ir": "6 O (2 at 1.99, 2 at 2.01 and 2 at 2.06 Å) [IrO₆ octahedron]", "O1": "1 Ir at 1.99 Å, 1 Mg at 2.04 Å and 2 Pr at 2.40 and 2.48 Å", "O2": "1 Mg at 2.04 Å, 1 Ir at 2.06 Å and 3 Pr (1 at 2.41, 1 at 2.59 and 1 at 2.76 Å)", "O3": "1 Ir at 2.01 Å, 1 Mg at 2.09 Å and 3 Pr (1 at 2.43, 1 at 2.60 and 1 at 2.76 Å)"}, "shortest_distances_of_other_pairs_Å": {"Pr–Mg": 3.2, "Pr–Ir": 3.21, "Pr–Pr": 3.85, "Mg–Ir": 3.91}, "lowest_mixture_of_other_formulas": [{"formula": "Pr5Ir2O12", "space_group": "C2/m", "share_of_atoms": 0.76, "formation_energy_eV_per_atom": -2.722, "structure_is_from": "Alexandria"}, {"formula": "MgO", "space_group": "Fm-3m", "share_of_atoms": 0.2, "formation_energy_eV_per_atom": -2.973, "structure_is_from": "the Materials Project"}, {"formula": "IrO2", "space_group": "P4_2/mnm", "share_of_atoms": 0.03, "formation_energy_eV_per_atom": -0.949, "structure_is_from": "the Materials Project"}, {"formula": "Ir", "share_of_atoms": 0.01}], "energy_above_that_mixture_meV_per_atom": -15}, "measured": ["The measured magnetic order of its Ir atoms is antiferromagnetic, down to 2 K, by magnetic susceptibility, on a polycrystal (Bandyopadhyay et al., arXiv:1908.05973, 2019).", "The measured Néel temperature of its Ir atoms is about 14 K, by magnetic susceptibility, on a polycrystal (Bandyopadhyay et al., arXiv:1908.05973, 2019).", "A real order can be non-collinear, or repeat over a longer distance than any of the few arrangements that are calculated."], "notes_on_the_results": {"notes": ["The relaxed crystal is itself among the listed phases, one from the Materials Project, and the Materials Project or the COD lists a sample in its space group.", "The magnetic order is undecided, since the lowest states are too close to rank with confidence.", "The gap depends on the order: in r²SCAN and on the same k-points, another state, with opposed spins and no net moment, has a gap that is 0.17 eV wider.", "The band gap is indirect, from a point near k = (0.5, 0.46, −1) to a point near k = (0.5, 0.24, −1). At their nearest, the two edges' k-points lie 0.24 Å⁻¹ apart. Both edges of the gap belong to the minority spin. The least direct gap within one spin lies at a point near k = (0.5, 0.44, −1). Here k is in the reciprocal axes of the conventional cell.", "Its bands and formation energy have no values with spin–orbit coupling, since the run with it ended with other moments than the run without, which may or may not be the coupling's doing. In r²SCAN their gaps are 0.30 eV with it and 0.22 eV without it, on their own k-mesh.", "Without a U, the gap in r²SCAN of a compound with moments on an open d shell can be several times too narrow."]}, "run_times": {"relaxation_and_ground_state": ["The learned potential PET-OMat, first guess at the structure, which DFT may not use (20 atoms): 7 s on 4 vCPUs (AMD EPYC).", "Our DFT code, r²SCAN single point, 2 runs (20 atoms): 24 s (72 k-points, light settings) and 30 s (36 k-points, spin-polarised) on 4 vCPUs (AMD EPYC).", "Our DFT code, r²SCAN single point, 18 runs (spin-polarised): from 10 s (20 atoms, 72 k-points, light settings) to 79 s (40 atoms, 80 k-points) on 16 vCPUs (AMD EPYC), summing to 8.1 min.", "Our DFT code, r²SCAN relaxation (20 atoms, 150 k-points, spin-polarised, 7 steps): 53 s on 16 vCPUs (AMD EPYC).", "Our DFT code, r²SCAN single point with band energies, 3 runs (20 atoms, 160 k-points, spin-polarised): from 22 s (bands at 58 k-points) to 36 s (bands at 167 k-points) on 16 vCPUs (AMD EPYC), summing to 87 s."]}}